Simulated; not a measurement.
{"formula": "CoPdIn2", "space_group": "P4/mmm", "property": "magnetic ground state among collinear orders", "method": {"name": "r²SCAN", "program": "dft", "known_error": "On metals of V to Ni other than oxides and halides in our tests, it told rightly whether a magnet has a net moment or is an antiferromagnet in 82 of 96, made strong magnets' net moments 14% too large on average, and gave moments to 13 of 22 that have no magnetic order. Its competing phases and elements may have used any of our builds. Put on one zero, their energies agreed within 0.13 meV per atom in nine of ten, but about one magnetic run in fifty ended in another state."}, "notes": ["The moments are spins alone, and a site's is that within a sphere whose radius is about 0.4 of its atom's shortest bond.", "Moments that are too large can reverse the polarisation's sign, as they do in iron.", "r²SCAN puts the magnetic metals Cr, Fe and Co too low in energy beside many of their compounds, so one that has been made can seem unstable, most of all where that element is among its competing phases.", "In our tests r²SCAN made most magnetic metals' net moments too large, a few by over half. A weak moment can be several times too large, and even a large one may not be real."], "caution": "Some of these results are doubtful; see the notes after them.", "values": {"magnetic_order": "ferromagnetic", "kind_of_order_is_decided_in_this_method": true, "net_moment_μB_per_formula_unit": 1.29, "magnetisation_T": 0.23, "site_moments_μB": {"Co": 1.38, "Pd": 0.04}, "spin_polarisation_at_fermi_level_percent": -22, "list_of_orders": [{"order": "parallel spins", "energy_meV_per_magnetic_atom": 0}, {"order": "spins opposed in 1/4 of the Co–Co pairs at 3.20 Å, half at 4.52 Å and none at 6.42 Å", "energy_meV_per_magnetic_atom": 10.8}, {"order": "spins opposed in half of the Co–Co pairs at 3.20 Å, half at 4.52 Å and none at 6.42 Å", "energy_meV_per_magnetic_atom": 22}, {"order": "spins opposed in none of the Co–Co pairs at 3.20 Å, none at 4.52 Å and all at 6.42 Å", "energy_meV_per_magnetic_atom": 23}, {"order": "spins opposed in all of the Co–Co pairs at 3.20 Å, none at 4.52 Å and none at 6.42 Å", "energy_meV_per_magnetic_atom": 80}]}, "structure": {"cell": {"a": 3.2, "c": 6.413}, "sites": [["Co", "1a", 0, 0, 0], ["Pd", "1b", 0, 0, 0.5], ["In", "2h", 0.5, 0.5, 0.2367]], "relaxed_in": "r²SCAN", "starting_structure": "a calculated one from the Alexandria database"}, "ground_state": {"method": "r²SCAN", "program": "dft", "energy_above_hull_meV_per_atom": 164}, "notes_on_the_results": {"notes": ["By their coarse meshes of k-points, the list's energies can be several meV off.", "The polarisation is averaged over about 0.1 eV, and is negative since it favours the minority spin.", "This is the lowest state found from nine collinear starts. The list's distances and energies, per Co, are from rougher runs with fewer k-points, on the structure relaxed from parallel spins. With the two compared states relaxed and with the full k-points, the best other state of short period (spins opposed in none of the pairs at 3.20 Å, none at 4.52 Å and all at 6.42 Å) lies 22 meV per Co higher. An order that turns over less often, as with two layers up and two down, or unevenly, as with one spin in four, lies closer to parallel spins, at +14.7 meV per Co with the full k-points, but isn't counted as the best other state. The list leaves out further states, from +31 up."]}}